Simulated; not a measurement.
{"formula": "CrPd6Al", "space_group": "Cmmm", "property": "orbital make-up of the electronic states", "method": {"name": "r²SCAN, with Löwdin's projections of the states", "program": "our DFT code", "known_error": "In our tests on 61 crystals, our DFT code and VASP agreed within 0.05 eV on a centre and 1 point on a share nine times in ten, but another choice of orbitals often changes a share by 10 to 60% of itself, and typically moves a centre by 0.1 eV, or by 0.3 for an early metal's d and 0.7 for a metal's p."}, "notes": ["Our DFT code projects the states on free atoms' orbitals, made orthogonal by Löwdin's method, and our own script averages over energy, so counts and shares are approximate.", "A shell's centre is the mean energy of the middle 80% of its filled states, over all its element's atoms, and its marks are the means around their 10% and 90% points. Its count includes its share of the bonds, so a formally empty shell has one too.", "Energies are from the Fermi level, and states are counted down to −12 eV, or −17 for Cr 3d and Al 3p. A shell may have gaps between its marks, so its centre is a mean and needn't be a level. Weight in a distant band can pull a mark far out, and the centre too.", "Densities of states are of both spins, and are converged to about 5%, except beside narrow peaks and in dips. Those at the Fermi level are averaged over about 0.1 eV, so beside a steep edge they take in its tail.", "The rest of the states lies in shells that aren't named, such as most elements' outer s, or in no orbital, as between the atoms. Most metals' empty p shells aren't projected on, so their neighbours' counts and shares take in part of that weight.", "The remaining notes are on the crystal's structure and ground state.", "r²SCAN puts the magnetic metals Cr, Fe and Co too low in energy beside many of their compounds, so one that has been made can seem unstable, most of all where that element is among its competing phases.", "r²SCAN can give a metal moments that are too large, or that the real one lacks, and can choose the wrong order."], "values": {"filled_shells": {"Cr 3d": {"electrons_per_atom": 4.8, "centre_eV": -1.85, "lower_mark_eV": -4.4, "upper_mark_eV": -0.3}, "Pd 4d": {"electrons_per_atom": 9.3, "centre_eV": -2.83, "lower_mark_eV": -4.7, "upper_mark_eV": -0.8}, "Al 3p": {"electrons_per_atom": 2.0, "centre_eV": -3.88, "lower_mark_eV": -5.6, "upper_mark_eV": -1.2}}, "states_at_the_fermi_level_per_eV_per_atom": 0.7, "mean_states_per_eV_per_atom_in_ranges_from_the_fermi_level": {"−1.5 to 0 eV": 1.25, "−0.3 to 0 eV": 1.03, "0 to 0.3 eV": 0.54, "0 to 1.5 eV": 0.35}, "shares_at_the_fermi_level_percent": {"Pd 4d": 58, "Cr 3d": 26, "Al 3p": 3, "the rest": 12}, "states_at_the_fermi_level_per_eV_per_atom_of_its_element": {"Cr 3d": 1.49, "Pd 4d": 0.55, "Al 3p": 0.18}}, "structure": {"cell": {"a": 7.443, "b": 7.92, "c": 3.978}, "sites": [["Cr", "2a", 0, 0, 0], ["Pd", "4e", 0.25, 0.25, 0], ["Pd", "4h", 0.2876, 0, 0.5], ["Pd", "4j", 0, 0.2182, 0.5], ["Al", "2b", 0.5, 0, 0]], "relaxed_in": "r²SCAN", "starting_structure": "a calculated one from the Alexandria database"}, "ground_state": {"method": "r²SCAN", "program": "our DFT code", "energy_above_hull_meV_per_atom": 28, "magnetic_order": "antiferromagnetic"}, "notes_on_the_results": {"notes": ["Within 1.5 eV of the Fermi level the density of states, per eV and atom and averaged over about 0.1 eV, is highest (1.68) at the lower end of that range. Within 1.5 eV of the Fermi level it is lowest (0.20) at +1.15 eV."]}, "run_times": {"this_property": ["Our DFT code, r²SCAN single point with density of states (16 atoms, 245 k-points, 1,296-point k-mesh for the density of states, spin-polarised): 51 s on 16 vCPUs (AMD EPYC)."]}}